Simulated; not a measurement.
{"formula": "ScPd2Sb", "space_group": "Pmmn", "property": "Mössbauer parameters", "of": {"nucleus": "121Sb"}, "method": {"name": "r²SCAN", "program": "dft", "known_error": "In our tests its isomer shifts missed 16 measured ones by 0.5 mm/s on average, and its quadrupole couplings missed 83 measured ones of various elements, three of them Sb's, by 10% in the median."}, "notes": ["The parameters are for atoms at rest. Velocities are for the γ ray of 37.13 keV. The coupling is eQVzz, for the ground level's tabulated quadrupole moment Q of −543 mb (Stone, IAEA, INDC(NDS)-0833, 2021).", "The isomer shift is against InSb, from the density at the nucleus by a straight line that is fitted to the measured shifts of 16 sites. In our tests that line put InSb itself at +0.47 mm/s, and not at zero. How well it ranks similar crystals hasn't been tested.", "Spin–orbit coupling is left out, which can move the gradients at and beside Sb. In our tests it moved some heavy elements' by next to nothing, and Bi's in Bi₂Se₃ by over half."], "structure": {"origin_choice": 2, "cell": {"a": 4.822, "b": 5.976, "c": 4.91}, "sites": [["Sc", "2a", 0.25, 0.25, 0.2052], ["Pd", "4e", 0.25, 0.0031, 0.686], ["Sb", "2b", 0.25, 0.75, 0.207]], "relaxed_in": "r²SCAN", "starting_structure": "a calculated one from the Alexandria database"}, "values": {"sites": {"Sb": {"isomer_shift_mm_per_s": 1.97, "quadrupole_coupling_mm_per_s": 7.86, "Vzz_1e21_V_per_m2": -17.9, "asymmetry": 0.15, "Vzz_axis": "along b (towards a neighbouring Sc)"}}}, "ground_state": {"method": "r²SCAN", "program": "dft", "energy_above_hull_meV_per_atom": 78, "magnetic_order": "none"}, "notes_on_the_results": {"notes": ["By Löwdin's projections, Sb's valence shell holds 1.54 s and 3.78 p electrons, of which the p orbital along the axis of Vzz holds 1.34 electrons, and the two across it 1.22 each on average. These counts move charge from anions to cations, so they compare only between sites with like neighbours, and to about 0.03 electron. In our tests an imbalance of under 0.2 electron followed the gradient poorly. In a few test crystals an s electron was worth about −19 mm/s of shift, and a p electron +1."]}, "run_times": {"this_property": ["r²SCAN single point with electric field gradients, 2 runs (8 atoms): 14 s (1,386 k-points) and 23 s (2,860 k-points) on 16 vCPUs (AMD EPYC).", "r²SCAN single point (8 atoms, 588 k-points): 26 s on 4 vCPUs (AMD EPYC).", "Together these used 12 vCPU-minutes."]}}